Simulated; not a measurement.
{"formula": "Be", "space_group": "P6_3/mmc", "property": "relaxed structure and ground state", "method": {"name": "SCAN", "program": "VASP 6.6.1", "in_general": "The crystal is relaxed with density functional theory in VASP, a plane-wave PAW code, using SCAN, a meta-GGA functional, with spin. DFT starts from a learned potential's guess (PET-MAD or PET-OMat) where that lies near the starting structure, and from the starting structure too where the guess goes far. A few collinear magnetic orders are tried wherever a moment survives, and the relaxation keeps the starting symmetry unless such an order lowers it. All this is at 0 K, for perfectly ordered crystals, without zero-point energy, spin–orbit coupling, a Hubbard U or long-range dispersion forces. VASP gives the energies, forces and stresses, and our own optimiser moves the atoms and the cell, with the stress corrected for the finite cutoff."}, "values": {"volume_Å3_per_atom": 7.93, "density_g_per_cm3": 1.89, "formation_energy_eV_per_atom": 0.0, "band_gap_eV": 0.0, "magnetic_order": "none"}, "structure": {"cell": {"a": 2.269, "c": 3.554}, "sites": [["Be", "2c", "1/3", "2/3", 0.25]], "relaxed_in": "SCAN", "starting_structure": "a measured one from the Crystallography Open Database", "before_relaxation": {"space_group": "P6_3/mmc", "cell": {"a": 2.285, "c": 3.584}, "sites": [["Be", "2c", "1/3", "2/3", 0.25]]}}, "measured": ["Measured at an unlisted temperature: a = 2.285 Å and c = 3.584 Å (Acta Crystallographica, Section B 40, 169, 1984; COD 9017314). The relaxed volume is 2.2% smaller."], "notes_on_the_results": {"notes": ["Relaxed Be: space group P6_3/mmc, 2 atoms in the primitive cell, 7.93 Å³ per atom, 1.89 g/cm³", "Neighbours: Be has 12 Be (6 at 2.21 and 6 at 2.27 Å) [anticuboctahedron].", "Formation energy: 0.000 eV per atom, from hcp Be (space group P6_3/mmc).", "Magnetism: no moments survive from a start with parallel spins.", "Band gap (SCAN): none, so it is a metal. The density of states at the Fermi level, averaged over about 0.1 eV, is 0.06 per eV per atom."]}, "run_times": {"this_calculation": ["VASP, SCAN single point (2 atoms, 320 k-points, spin-polarised, light settings): 16 s on 4 vCPUs (Intel Xeon).", "The learned potential PET-OMat, finite-difference Hessian to precondition DFT's relaxation, 2 runs (2 atoms): 7 s each on 4 vCPUs (Intel Xeon).", "VASP, SCAN relaxation, 2 runs (2 atoms): 33 s (3,564 k-points, 3 steps) and 57 s (7,935 k-points, 4 steps) on 4 vCPUs.", "VASP, SCAN single point with band energies (2 atoms, 3,179 k-points, bands at 472 k-points): 35 s on 4 vCPUs (AMD EPYC).", "Together these used 10 vCPU-minutes."]}}